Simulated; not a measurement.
{"step": "N• + H₂ → N–H + H", "site": "a dangling bond on N, backed by three Ga", "place": "0.9 Å into the Al₀.₂₅Ga₀.₇₅N from interface 2, the N face, (000-1), of Al₀.₂₅Ga₀.₇₅N under Si₃N₄", "stack": "Si₃N₄ on the polar faces of Al₀.₂₅Ga₀.₇₅N", "series": ["the step X• + H₂ → X–H + H (X is the site's own atom), at the dangling bonds in a stack of Si₃N₄ on the polar faces of Al₀.₂₅Ga₀.₇₅N", "X• + H₂ → X–H + H (X is the site's own atom), at the dangling bond that H174 leaves in a stack of Si₃N₄ on the polar faces of Al₀.₂₅Ga₀.₇₅N, and in stacks of the same bonding, by the channel's share of Al"], "model": "The clean cell has 292 atoms and is 11.5 × 11.5 Å in the plane. It repeats 12 Å of Al₀.₂₅Ga₀.₇₅N and 11 Å of amorphous Si₃N₄, with no vacuum. In the plane the Al₀.₂₅Ga₀.₇₅N has r²SCAN's lattice constant of GaN (a = 3.184 Å). About a quarter of each plane's cations are Al, at random, but its band edges are an ordered alloy's. The film is one small network of about 3.0 g/cm³, which stands in for the glass. 10% of its atoms are H, which its band edges and permittivity leave out. Interface 1 has ten Ga–N and three Al–N bonds to the film. Interface 2 has seven N–Si bonds to the film, with three threefold N atoms left unbonded to it. Both faces' bonding was chosen by counting electrons, to fill every bond and to offset the crystal's polarisation. In r²SCAN the highest filled level, which lies mostly on N in the film, is 0.5 eV over the channel's valence edge. The cell has one twofold N atom, five fourfold N atoms and one fivefold Si atom. The cell has the bonds of a model of Si₃N₄ on the polar faces of GaN. That is one of 48 networks that were annealed by switching bonds under a model of springs, with 21 H atoms on chosen sorts of site. The learned potential PET-MAD relaxed the lowest, and r²SCAN chose among eight for a low energy, a clean gap, a small field in the channel and a usual density. The cell was aged until 47 anneals and pushes with PET-MAD proposed nothing that r²SCAN put 0.01 eV lower. r²SCAN then relaxed its atoms and its period. A real interface has many local structures, and this is only one.", "method": "Plane-wave PAW DFT in our DFT code, with waves that fade out about a cutoff of 510 eV and end at 561, the one k-point (¼, ¼, ¼) and 0.01 eV of Gaussian smearing. A model of springs sketched routes for this step, with its possible partners and the sides from which they meet. A learned potential followed those, and proposed 2 routes. The meta-GGA r²SCAN took a single point at each one's top, and relaxed the ends of each, with all atoms free in a fixed lattice. It ran a climbing-image nudged elastic band of five inner images on 2 of them, and the one with about the lowest top is given, with a preference for the named bonds and for low ends. The screened hybrid HSE06 then relaxed that route's ends and band again. The values in the double range-separated hybrid HISS and the long-range corrected hybrid LC-ωPBE are single points on HSE06's structures. The values in r²SCAN+rVV10 and the GGA RPBE are single points on r²SCAN's structures. The periodic images of each stage's fitted dipole are removed by this study's own model of layered dielectrics. Every functional's start, top and end were solved with a search for lower electronic states. This is one step at one site of one model, and another mechanism can be lower. The energies have no vibrations, tunnelling or temperature.", "known_errors": "Against 10 measured activation energies of H₂'s reaction with dangling bonds and of the H's loss, with zero-point terms, HSE06 was 0.35 eV off on average (16% of their size). That missed our marks, but beat predicting no change between like cases. The others' mean misses were: HISS 0.36 eV (17%), r²SCAN 0.39 eV (18%). At the Si and Ge of a channel, its barriers counted from H₂ in the gas were on average 0.33 eV too low (21%), and its energies to free an H atom 0.48 eV too high (18%). Some of the measured barriers count from H₂ dissolved in the oxide, which could move that first error by 0.1 eV (6%) either way. Those are all in Si, SiGe, SiC or SiO₂, and no other material's, passivant's or step's energy was checked. In 162 cases drawn at random, a wider search from another seed found a top over 0.1 eV lower in r²SCAN for 11, by up to 1.05 eV (65% of its barrier). In 124 cases, VASP's r²SCAN barrier on the same structures differed by 0.01 eV on average (0.9%). A site alone was relaxed once from the clean stack's structure, with no search for lower forms. ", "notes": ["In HSE06 and r²SCAN the H that is given off ends bonded to Si230, and not as a free atom.", "In HSE06 and r²SCAN the start lies under 0.03 eV below the top, and so is hardly a minimum.", "In RPBE the top's final energy lies 0.01 eV under an end's, which stands for it."], "conventions": "The reaction energy is the end's less the start's. Each is this route's own local minimum, with the reactants or the products side by side, and their lowest form can lie well under it. Atoms keep their numbers in the clean stack, but for added ones and the site's own H, which follow those, and z runs across the layers. Each near atom is given in one periodic image, so a bond may cross the cell's edge. An IAO charge is an atom's charge in our DFT code's intrinsic atomic orbitals.", "bonds_in_HSE06": {"broken": ["H293–H294"], "formed": ["N13–H293", "Si230–H294"]}, "barrier_eV": {"HSE06": 0.03, "HISS": 0.1, "LC-ωPBE": 0.1, "r²SCAN": 0.01, "r²SCAN+rVV10": 0.01, "RPBE": 0.0}, "reverse_barrier_eV": {"HSE06": 1.18, "HISS": 1.19, "LC-ωPBE": 1.21, "r²SCAN": 1.07, "r²SCAN+rVV10": 1.06, "RPBE": 1.03}, "reaction_energy_eV": {"HSE06": -1.15, "HISS": -1.09, "LC-ωPBE": -1.11, "r²SCAN": -1.05, "r²SCAN+rVV10": -1.05, "RPBE": -1.03}, "eV over the neutral dangling bond alone and H₂ in the gas": {"start": {"HSE06": 0.81, "HISS": 0.74, "LC-ωPBE": 0.77, "r²SCAN": 0.79, "r²SCAN+rVV10": 0.67, "RPBE": 1.2}, "top": {"HSE06": 0.84, "HISS": 0.85, "LC-ωPBE": 0.87, "r²SCAN": 0.8, "r²SCAN+rVV10": 0.68, "RPBE": 1.2}, "end": {"HSE06": -0.34, "HISS": -0.35, "LC-ωPBE": -0.34, "r²SCAN": -0.27, "r²SCAN+rVV10": -0.38, "RPBE": 0.17}}, "eV over the neutral passivated site alone and a free H atom": {"start": {"HSE06": 1.01, "HISS": 1.04, "LC-ωPBE": 1.13, "r²SCAN": 0.72, "r²SCAN+rVV10": 0.65, "RPBE": 0.9}, "top": {"HSE06": 1.04, "HISS": 1.14, "LC-ωPBE": 1.23, "r²SCAN": 0.73, "r²SCAN+rVV10": 0.66, "RPBE": 0.9}, "end": {"HSE06": -0.14, "HISS": -0.05, "LC-ωPBE": 0.02, "r²SCAN": -0.33, "r²SCAN+rVV10": -0.4, "RPBE": -0.14}}, "reaction_energy_between_the_separated_parts_eV": {"HSE06": -0.2, "HISS": -0.29, "LC-ωPBE": -0.36, "r²SCAN": 0.07, "r²SCAN+rVV10": 0.03, "RPBE": 0.31}, "agreement_of_the_functionals": {"spread_of_the_barrier": "0.10 eV, where HSE06's barrier is 0.03 eV", "all_give_the_reaction_energy_one_sign": true}, "paths": {"HSE06": {"distance_along_it_angstrom": [0.0, 0.25, 0.53, 0.87, 1.17, 1.55, 1.84], "uncorrected_energy_eV": [0.0, 0.01, 0.03, -0.42, -0.81, -1.09, -1.15], "lengths_angstrom": {"N13–H293": [1.97, 1.82, 1.58, 1.14, 1.03, 1.03, 1.02], "Si230–H294": [2.51, 2.47, 2.37, 2.28, 2.1, 1.72, 1.62], "H293–H294": [0.75, 0.76, 0.8, 1.1, 1.4, 1.51, 1.52]}}, "r²SCAN": {"distance_along_it_angstrom": [0.0, 0.43, 0.69, 0.95, 1.2, 1.53, 1.75], "uncorrected_energy_eV": [0.0, 0.01, -0.1, -0.54, -0.81, -1.03, -1.05], "lengths_angstrom": {"N13–H293": [1.97, 1.67, 1.36, 1.09, 1.04, 1.03, 1.03], "Si230–H294": [2.53, 2.38, 2.28, 2.18, 1.97, 1.66, 1.62], "H293–H294": [0.75, 0.78, 0.93, 1.2, 1.4, 1.5, 1.51]}}}, "hydrogen's_vibrations_in_r²SCAN": {"moving_atoms_with_all_others_held": ["H293", "H294"], "harmonic_modes_per_cm": {"start": [198, 432, 491, 681, 731, 4066], "top": ["202i", 421, 579, 711, 854, 3362], "end": [690, 907, 971, 1001, 1500, 3132], "H₂ in the gas": [4437]}, "zero_point_energy_to_add_eV": {"barrier": {"H": -0.042, "D": -0.029}, "top_over_H₂_in_the_gas": {"H": 0.09, "D": 0.07}, "reverse_barrier": {"H": -0.141, "D": -0.1}, "reaction_energy": {"H": 0.099, "D": 0.07}}}, "rates": {"about": "Estimates as (kT/h) exp(−barrier/kT), with any zero-point term above, and with no entropy or tunnelling. They are for atoms that already lie as at that end, so the supply of a reactant isn't in them. A barrier under 0.15 eV has none, nor has a path with no top between its ends, or an end that is held or that lies over a dip. The isotope ratio is from the harmonic partition functions of the modes above. An error of 0.1 eV is a factor of 18 at 125 °C, and of 6 at 400 °C.", "reverse at 125 °C": {"log10_per_second": {"HSE06": -0.2, "HISS": -0.4, "LC-ωPBE": -0.6, "r²SCAN": 1.2, "r²SCAN+rVV10": 1.3, "RPBE": 1.7}, "spread_in_decades": 2.3, "rate_over_that_with_D_for_every_moving_H": 2.8}, "reverse at 400 °C": {"log10_per_second": {"HSE06": 5.4, "HISS": 5.3, "LC-ωPBE": 5.1, "r²SCAN": 6.2, "r²SCAN+rVV10": 6.3, "RPBE": 6.5}, "spread_in_decades": 1.4, "rate_over_that_with_D_for_every_moving_H": 1.8}}, "electrons_in_HSE06": {"gap of Al₀.₂₅Ga₀.₇₅N, eV": 3.72, "start": {"iao_charges": {"H293": 0.01, "H294": 0.02, "N13": -0.6}, "hirshfeld_spins": {"N13": 0.7}, "localised orbitals over the valence edge of Al₀.₂₅Ga₀.₇₅N": [{"eV": 2.11, "spin": "down", "filling": 0.0, "largest_shares": {"N13": 0.6}}]}, "top": {"iao_charges": {"H293": 0.07, "H294": 0.03, "N13": -0.66}, "hirshfeld_spins": {"N13": 0.57, "H294": 0.11}, "localised orbitals over the valence edge of Al₀.₂₅Ga₀.₇₅N": [{"eV": 2.08, "spin": "down", "filling": 0.0, "largest_shares": {"N13": 0.47, "H294": 0.14, "H293": 0.07}}]}, "end": {"iao_charges": {"H293": 0.29, "H294": -0.13, "N13": -0.82}, "hirshfeld_spins": {"N173": 0.5, "H294": 0.18, "Si230": 0.08}, "localised orbitals over the valence edge of Al₀.₂₅Ga₀.₇₅N": [{"eV": 3.08, "spin": "down", "filling": 0.0, "largest_shares": {"N173": 0.43, "H294": 0.23}}]}}, "ends_in_HSE06": {"start": [{"atom": "H293", "bonds_angstrom": {"H294": 0.754}}, {"atom": "H294", "bonds_angstrom": {"H293": 0.754}}, {"atom": "N13", "bonds_angstrom": {"Ga29": 1.921, "Ga27": 1.922, "Ga26": 1.926}, "bond_angles_degrees": [113.7, 118.4, 119.2]}], "end": [{"atom": "H293", "bonds_angstrom": {"N13": 1.024}}, {"atom": "H294", "bonds_angstrom": {"Si230": 1.618}}, {"atom": "N13", "bonds_angstrom": {"H293": 1.024, "Ga27": 1.926, "Ga26": 1.931, "Ga29": 1.937}, "bond_angles_degrees": [102.9, 105.5, 105.9, 111.0, 114.9, 115.2]}]}, "near_atoms_in_HSE06_angstrom": {"start": {"H294": [-0.26, -0.03, -0.11], "H293": [0.28, 0.26, 0.32], "H168": [-1.68, -0.87, -0.42], "N13": [1.12, 0.24, 2.1], "Si230": [1.8, 0.54, -1.43], "H163": [-1.96, 0.98, 0.9], "Si167": [-1.2, -2.19, 0.01], "N173": [1.43, 2.01, -0.67], "N248": [0.41, -2.56, -0.74], "N252": [0.6, 0.0, -2.64], "N246": [2.63, -0.84, -0.55], "N11": [-1.98, 0.93, 1.92], "N8": [-1.13, -2.09, 1.76], "Ga27": [-0.24, 1.53, 2.54], "Ga26": [0.6, -1.58, 2.46], "H161": [0.08, 3.19, 1.0], "Si204": [0.38, 3.26, -1.04], "Si212": [-0.41, 1.24, -3.21], "N10": [1.95, -2.7, 1.68], "Ga29": [2.96, 0.75, 2.31], "N42": [-0.27, 1.51, 4.45], "N41": [0.6, -1.58, 4.39], "Ga58": [1.11, 0.23, 4.97], "N44": [2.89, 0.73, 4.29]}, "top, those over 0.1 Å from the start": {"H294": [0.0, 0.0, 0.0], "H293": [0.51, 0.12, 0.6], "H168": [-1.57, -0.81, -0.41]}, "end, those over 0.1 Å from the start": {"H294": [0.39, 0.33, -0.44], "H293": [1.02, 0.27, 0.94], "H168": [-1.5, -0.78, -0.38], "N13": [1.11, 0.24, 1.96], "Si230": [1.68, 0.45, -1.42], "N252": [0.56, -0.02, -2.76]}}, "other_routes_in_r²SCAN": ["Its top lies 0.06 eV over the given one's."], "run_times": ["r²SCAN relaxation in our DFT code (292 atoms): 58 s on 16 vCPUs (AMD EPYC).", "r²SCAN single point with a search for lower states in our DFT code, 5 runs (291 to 293 atoms): 137 to 692 s each on 16 vCPUs (AMD EPYC, Intel Xeon).", "sketches of the reaction's routes from a model of springs: 6 s on 2 vCPUs (AMD EPYC).", "searches for saddles and their ends with a learned potential, and not DFT (293 atoms): 24 s on one shared H100.", "r²SCAN single point in our DFT code, 2 runs (293 atoms): 166 to 238 s each on 16 vCPUs (Intel Xeon).", "r²SCAN relaxation of a reaction's end in our DFT code, 5 runs (291 to 293 atoms): 159 to 379 s each on 16 vCPUs (AMD EPYC, Intel Xeon).", "r²SCAN elastic band in our DFT code, 2 runs (293 atoms): 1,113 to 1,413 s each on 32 vCPUs (AMD EPYC).", "HSE06 relaxation in our DFT code (292 atoms): 342 s on 16 vCPUs (AMD EPYC).", "HSE06 single point with a search for lower states in our DFT code, 5 runs (291 to 293 atoms): 37 to 41 s each on one H200.", "HSE06 relaxation of a reaction's end in our DFT code, 3 runs (291 to 293 atoms): 21 to 26 s each on one H200.", "HSE06 elastic band in our DFT code (293 atoms): 194 s on one H200.", "HISS single point with a search for lower states in our DFT code, 5 runs (291 to 293 atoms): 50 to 74 s each on one H200.", "RPBE single point with a search for lower states in our DFT code, 5 runs (291 to 293 atoms): 109 to 336 s each on 16 vCPUs (AMD EPYC, Intel Xeon).", "r²SCAN+rVV10 single point with a search for lower states in our DFT code, 5 runs (291 to 293 atoms): 176 to 440 s each on 16 vCPUs (AMD EPYC, Intel Xeon).", "LC-ωPBE single point with a search for lower states in our DFT code, 5 runs (291 to 293 atoms): 75 to 85 s each on one H200.", "r²SCAN displacements of hydrogen in our DFT code, 3 runs (293 atoms): 851 to 1,235 s each on 16 vCPUs (Intel Xeon)."]}